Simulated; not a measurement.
{"material": "β-Al₁.₅In₀.₂₅Ga₀.₂₅O₃/β-Al₁.₂₅Ga₀.₇₅O₃ on β-Al₁.₅In₀.₂₅Ga₀.₂₅O₃(001)", "family": "junctions of β-Ga₂O₃'s alloys", "design": {"substrate": "beta-Al1.5In0.25Ga0.25O3", "face": "001", "first": "beta-Al1.5In0.25Ga0.25O3", "second": "beta-Al1.25Ga0.75O3"}, "junction": "β-Al₁.₅In₀.₂₅Ga₀.₂₅O₃/β-Al₁.₂₅Ga₀.₇₅O₃ on β-Al₁.₅In₀.₂₅Ga₀.₂₅O₃(001)", "structure": "β-gallia", "substrate": "β-Al₁.₅In₀.₂₅Ga₀.₂₅O₃", "face": "(001)", "method": {"program": "dft", "version": "0.2.0 for most permittivities and relaxations of superlattices", "settings": "PAW at 520 eV. Each layer is relaxed in r²SCAN as a strained bulk crystal. Its band edges are those of a dielectric-dependent hybrid, which is PBE0 with its share of exact exchange set once to the inverse of the layer's electronic permittivity in r²SCAN. r²SCAN adds the shifts from a finer k-mesh and from spin–orbit coupling. The potentials at the atoms of an r²SCAN superlattice line up the two layers, whose middles are held while the interfaces relax, and the barriers are the mean of its two interfaces'."}, "check_against_measurements": {"summary": "The barrier for electrons was compared with 10 measured junctions of β-(Al,Ga)₂O₃ on β-Ga₂O₃ (Bhuiyan et al., 2020, 2021 and 2023; Wakabayashi et al., 2018), each a valence offset from photoemission plus measured gaps, with up to 52% Al, which was rounded to eighths. Its mean error was 0.07 eV in a value and 0.12 eV in a change between two junctions, but nine of the ten come from one laboratory and are uncertain by 0.15 to 0.2 eV, and four are on (100), which isn't offered here since its calculated value depends by up to 0.2 eV on where the alloy's cell is cut. The barrier for holes, on which the type of alignment rests, failed its check, and the face's effect, alloys with In or more Al, other substrates and the gaps are unchecked.", "properties": {"barrier for electrons": {"bar": "met", "least_change_taken_as_resolved": "0.2 eV"}}, "failed": {"barrier for holes": "an error in a change of 0.133 eV, against a bar of 0.06 and 0.125 for predicting no change"}}, "warnings": "An alloy is one small ordered cell, the interfaces are undoped, and the atoms don't vibrate. Whether a layer could be grown, or would relax its strain, separate or take another structure, is untested.", "definitions": "The barrier for electrons is the second layer's conduction edge less the first's, and that for holes is the first's valence edge less the second's. Of the four methods, the last is the result, and the only one that the check against measurements speaks of. The substrate only sets the lattice in the plane. Strain is positive under tension, against a lattice that in an alloy is interpolated linearly between calculated ones.", "barriers_from_the_first_layer_into_the_second_eV": {"r²SCAN": {"electrons": 0.247, "holes": -0.035}, "HSE06": {"electrons": 0.285, "holes": -0.023}, "dielectric-dependent hybrid": {"electrons": 0.278, "holes": -0.051}, "that hybrid with spin–orbit coupling": {"electrons": 0.278, "holes": -0.051}}, "calculated_alignment": "between straddling and staggered, as one barrier is under 0.1 eV", "layers": [{"material": "β-Al₁.₅In₀.₂₅Ga₀.₂₅O₃", "is_an_ordered_model_of_an_alloy": true, "strains_along_the_cell_vectors_in_the_plane_percent": [0.0, 0.0], "principal_strains_in_the_plane_percent": [0.0, 0.0], "strain_along_the_growth_percent": 0.29, "mean_bonds_A": {"In–O": 2.129, "Al–O": 1.949, "Al–O in tetrahedra": 1.779, "Ga–O in tetrahedra": 1.825}, "electronic_permittivity_r2scan": 3.21, "share_of_exact_exchange": 0.312, "orbitals_of_the_edges_r2scan": {"valence": {"O 2p": 0.978, "Al 3p": 0.013}, "conduction": {"O 2s": 0.276, "O 2p": 0.119, "In 5s": 0.22, "Al 3s": 0.196, "Al 3p": 0.02, "Ga 4s": 0.158, "Ga 4p": 0.006}}, "gap_eV": {"r²SCAN": 3.873, "HSE06": 4.961, "dielectric-dependent hybrid": 6.34, "that hybrid with spin–orbit coupling": 6.341}, "structure_before_relaxing_A": {"symbols": ["O", "O", "O", "O", "O", "O", "O", "O", "O", "O", "O", "O", "In", "Al", "Al", "Al", "Al", "Al", "Al", "Ga"], "cell": [[12.101, 0.0, 0.0], [0.0, 2.989, 0.0], [-1.335365, 0.0, 5.560914]], "positions": [[1.849775, 0.0, 0.611701], [7.900275, 1.4945, 0.611701], [5.658907, 0.0, 1.429155], [11.709407, 1.4945, 1.429155], [9.423972, 0.0, 2.430119], [3.373472, 1.4945, 2.430119], [1.341662, 0.0, 3.130794], [7.392162, 1.4945, 3.130794], [5.106728, 0.0, 4.131759], [-0.943772, 1.4945, 4.131759], [8.91586, 0.0, 4.949213], [2.86536, 1.4945, 4.949213], [7.567355, 0.0, 1.746127], [1.516855, 1.4945, 1.746127], [3.198279, 0.0, 3.814787], [9.248779, 1.4945, 3.814787], [10.73816, 0.0, 1.139987], [4.68766, 1.4945, 1.139987], [0.027475, 0.0, 4.420926], [6.077975, 1.4945, 4.420926]]}, "structure_after_relaxing_A": {"symbols": ["O", "O", "O", "O", "O", "O", "O", "O", "O", "O", "O", "O", "In", "Al", "Al", "Al", "Al", "Al", "Al", "Ga"], "cell": [[12.101, 0.0, 0.0], [0.0, 2.989, 0.0], [-1.314261, 0.0, 5.577168]], "positions": [[1.792854, -0.0, 0.624003], [7.976914, 1.4945, 0.45663], [5.424506, -0.0, 1.309339], [11.752637, 1.4945, 1.470615], [9.622158, -0.0, 2.54175], [3.289901, 1.4945, 2.373172], [1.326053, 0.0, 3.155406], [7.511254, 1.4945, 3.326139], [4.991334, 0.0, 4.024933], [-0.821922, 1.4945, 4.210424], [9.1577, 0.0, 5.055268], [2.860533, 1.4945, 4.886291], [7.533451, -0.0, 1.794691], [1.474768, 1.4945, 1.765177], [3.13531, 0.0, 3.745907], [9.426381, 1.4945, 3.930746], [10.841709, -0.0, 1.210328], [4.51138, 1.4945, 1.043922], [0.07608, -0.0, 4.471648], [5.984391, 1.4945, 4.375289]]}}, {"material": "β-Al₁.₂₅Ga₀.₇₅O₃", "is_an_ordered_model_of_an_alloy": true, "strains_along_the_cell_vectors_in_the_plane_percent": [1.05, 1.05], "principal_strains_in_the_plane_percent": [1.05, 1.05], "strain_along_the_growth_percent": -0.66, "mean_bonds_A": {"Al–O": 1.941, "Al–O in tetrahedra": 1.789, "Ga–O in tetrahedra": 1.843}, "electronic_permittivity_r2scan": 3.26, "share_of_exact_exchange": 0.307, "orbitals_of_the_edges_r2scan": {"valence": {"O 2p": 0.98, "Al 3p": 0.006, "Ga 4p": 0.007}, "conduction": {"O 2s": 0.307, "O 2p": 0.063, "Al 3s": 0.24, "Ga 4s": 0.379, "Ga 4p": 0.006}}, "gap_eV": {"r²SCAN": 4.086, "HSE06": 5.223, "dielectric-dependent hybrid": 6.567, "that hybrid with spin–orbit coupling": 6.568}, "structure_before_relaxing_A": {"symbols": ["O", "O", "O", "O", "O", "O", "O", "O", "O", "O", "O", "O", "Al", "Al", "Al", "Al", "Al", "Ga", "Ga", "Ga"], "cell": [[12.101, 0.0, 0.0], [0.0, 2.989, 0.0], [-1.364008, 0.0, 5.487464]], "positions": [[1.846624, 0.0, 0.603621], [7.897124, 1.4945, 0.603621], [5.651546, 0.0, 1.410278], [11.702046, 1.4945, 1.410278], [9.411455, 0.0, 2.398022], [3.360955, 1.4945, 2.398022], [1.325536, 0.0, 3.089442], [7.376036, 1.4945, 3.089442], [5.085446, 0.0, 4.077186], [-0.965054, 1.4945, 4.077186], [8.890368, 0.0, 4.883843], [2.839868, 1.4945, 4.883843], [7.558361, 0.0, 1.723064], [1.507861, 1.4945, 1.723064], [3.17863, 0.0, 3.7644], [9.22913, 1.4945, 3.7644], [10.732288, 0.0, 1.12493], [4.681788, 1.4945, 1.12493], [0.004703, 0.0, 4.362534], [6.055203, 1.4945, 4.362534]]}, "structure_after_relaxing_A": {"symbols": ["O", "O", "O", "O", "O", "O", "O", "O", "O", "O", "O", "O", "Al", "Al", "Al", "Al", "Al", "Ga", "Ga", "Ga"], "cell": [[12.101, 0.0, 0.0], [0.0, 2.989, 0.0], [-1.411261, 0.0, 5.485391]], "positions": [[1.769377, -0.0, 0.646096], [7.865508, 1.4945, 0.630603], [5.719893, 0.0, 1.43609], [11.676758, 1.4945, 1.411921], [9.402047, 0.0, 2.363934], [3.2921, 1.4945, 2.389891], [1.314554, 0.0, 3.082713], [7.411661, 1.4945, 3.098907], [4.98182, -0.0, 4.046291], [-1.055657, 1.4945, 4.048568], [8.931623, 0.0, 4.896608], [2.822321, 1.4945, 4.848276], [7.573615, 0.0, 1.737747], [1.44606, 1.4945, 1.739449], [3.140346, 0.0, 3.735799], [9.215309, 1.4945, 3.765406], [10.740376, -0.0, 1.136455], [4.687158, 1.4945, 1.136388], [-0.048003, -0.0, 4.357627], [6.010525, 1.4945, 4.345137]]}}], "superlattice": {"thicknesses_A": {"β-Al₁.₂₅Ga₀.₇₅O₃": 13.7, "β-Al₁.₅In₀.₂₅Ga₀.₂₅O₃": 13.9}, "atoms_held": [1, 4, 7, 10, 13, 16, 19, 21, 23, 25, 26, 28, 31, 34, 37, 39, 41, 44, 46, 48, 51, 53, 54, 56, 58, 60, 63, 66, 69, 72, 75, 78, 80, 82, 85, 88, 91, 93, 95, 98], "structure_before_relaxing_A": {"symbols": ["O", "O", "O", "O", "O", "O", "O", "O", "O", "O", "O", "O", "O", "O", "O", "O", "O", "O", "O", "O", "O", "O", "O", "O", "O", "O", "O", "O", "O", "O", "Al", "Al", "Al", "Al", "Al", "Al", "Al", "Al", "Al", "Al", "Al", "Al", "Al", "Ga", "Ga", "Ga", "Ga", "Ga", "Ga", "Ga", "O", "O", "O", "O", "O", "O", "O", "O", "O", "O", "O", "O", "O", "O", "O", "O", "O", "O", "O", "O", "O", "O", "O", "O", "O", "O", "O", "O", "O", "O", "In", "In", "Al", "Al", "Al", "Al", "Al", "Al", "Al", "Al", "Al", "Al", "Al", "Al", "Al", "Al", "Al", "Ga", "Ga", "Ga"], "cell": [[12.101, 0.0, 0.0], [0.0, 2.989, 0.0], [5.287195, 0.0, 27.656398]], "positions": [[1.769377, 0.0, 0.646096], [12.459116, 0.0, 6.131487], [11.047855, 0.0, 11.616878], [7.865508, 1.4945, 0.630603], [6.454247, 1.4945, 6.115994], [5.042986, 1.4945, 11.601385], [5.719893, 0.0, 1.43609], [4.308632, 0.0, 6.921481], [2.897371, 0.0, 12.406872], [11.676758, 1.4945, 1.411921], [10.265497, 1.4945, 6.897312], [8.854236, 1.4945, 12.382703], [9.402047, 0.0, 2.363934], [7.990786, 0.0, 7.849325], [6.579525, 0.0, 13.334716], [3.2921, 1.4945, 2.389891], [1.880839, 1.4945, 7.875282], [12.570578, 1.4945, 13.360673], [1.314554, 0.0, 3.082713], [12.004293, 0.0, 8.568104], [7.411661, 1.4945, 3.098907], [6.0004, 1.4945, 8.584298], [4.98182, 0.0, 4.046291], [3.570559, 0.0, 9.531682], [11.045343, 1.4945, 4.048568], [9.634082, 1.4945, 9.533959], [8.931623, 0.0, 4.896608], [7.520362, 0.0, 10.381999], [2.822321, 1.4945, 4.848276], [13.51206, 1.4945, 10.333667], [7.573615, 0.0, 1.737747], [6.162354, 0.0, 7.223138], [4.751093, 0.0, 12.708529], [1.44606, 1.4945, 1.739449], [12.135799, 1.4945, 7.22484], [10.724538, 1.4945, 12.710231], [3.140346, 0.0, 3.735799], [13.830085, 0.0, 9.22119], [9.215309, 1.4945, 3.765406], [7.804048, 1.4945, 9.250797], [10.740376, 0.0, 1.136455], [9.329115, 0.0, 6.621846], [7.917854, 0.0, 12.107237], [4.687158, 1.4945, 1.136388], [3.275897, 1.4945, 6.621779], [13.965636, 1.4945, 12.10717], [12.052997, 0.0, 4.357627], [10.641736, 0.0, 9.843018], [6.010525, 1.4945, 4.345137], [4.599264, 1.4945, 9.830528], [9.708571, 0.0, 17.126065], [8.39431, 0.0, 22.703233], [3.791631, 1.4945, 16.958692], [14.57837, 1.4945, 22.53586], [13.340223, 0.0, 17.811401], [12.025962, 0.0, 23.388569], [7.567354, 1.4945, 17.972677], [6.253093, 1.4945, 23.549845], [5.436875, 0.0, 19.043812], [16.223614, 0.0, 24.62098], [11.205618, 1.4945, 18.875234], [9.891357, 1.4945, 24.452402], [10.556031, 0.0, 14.0803], [9.24177, 0.0, 19.657468], [7.927509, 0.0, 25.234636], [4.640232, 1.4945, 14.251033], [15.426971, 1.4945, 19.828201], [14.11271, 1.4945, 25.405369], [14.221312, 0.0, 14.949827], [12.907051, 0.0, 20.526995], [11.59279, 0.0, 26.104163], [8.408056, 1.4945, 15.135318], [7.093795, 1.4945, 20.712486], [5.779534, 1.4945, 26.289654], [6.286678, 0.0, 15.980162], [4.972417, 0.0, 21.55733], [15.759156, 0.0, 27.134498], [12.090511, 1.4945, 15.811185], [10.77625, 1.4945, 21.388353], [9.461989, 1.4945, 26.965521], [15.449168, 0.0, 18.296753], [14.134907, 0.0, 23.873921], [9.390485, 1.4945, 18.267239], [8.076224, 1.4945, 23.844407], [12.365288, 0.0, 14.670801], [11.051027, 0.0, 20.247969], [9.736766, 0.0, 25.825137], [6.555359, 1.4945, 14.85564], [5.241098, 1.4945, 20.432808], [16.027837, 1.4945, 26.009976], [6.656426, 0.0, 17.71239], [5.342165, 0.0, 23.289558], [12.427097, 1.4945, 17.545984], [11.112836, 1.4945, 23.123152], [9.306058, 0.0, 15.396542], [7.991797, 0.0, 20.97371], [6.677536, 0.0, 26.550878], [3.113369, 1.4945, 15.300183], [13.900108, 1.4945, 20.877351], [12.585847, 1.4945, 26.454519]]}, "structure_after_relaxing_A": {"symbols": ["O", "O", "O", "O", "O", "O", "O", "O", "O", "O", "O", "O", "O", "O", "O", "O", "O", "O", "O", "O", "O", "O", "O", "O", "O", "O", "O", "O", "O", "O", "Al", "Al", "Al", "Al", "Al", "Al", "Al", "Al", "Al", "Al", "Al", "Al", "Al", "Ga", "Ga", "Ga", "Ga", "Ga", "Ga", "Ga", "O", "O", "O", "O", "O", "O", "O", "O", "O", "O", "O", "O", "O", "O", "O", "O", "O", "O", "O", "O", "O", "O", "O", "O", "O", "O", "O", "O", "O", "O", "In", "In", "Al", "Al", "Al", "Al", "Al", "Al", "Al", "Al", "Al", "Al", "Al", "Al", "Al", "Al", "Al", "Ga", "Ga", "Ga"], "cell": [[12.101, 0.0, 0.0], [0.0, 2.989, 0.0], [5.287195, 0.0, 27.656398]], "positions": [[1.760175, 0.0, 0.584442], [12.459116, 0.0, 6.131487], [11.03323, -0.0, 11.644569], [7.837109, 1.4945, 0.650239], [6.454247, 1.4945, 6.115994], [5.078152, 1.4945, 11.612242], [5.706002, 0.0, 1.400034], [4.308632, 0.0, 6.921481], [2.920483, 0.0, 12.425871], [11.690151, 1.4945, 1.448293], [10.265497, 1.4945, 6.897312], [8.857143, 1.4945, 12.392593], [9.397576, -0.0, 2.36732], [7.990786, 0.0, 7.849325], [6.636091, 0.0, 13.385367], [3.289841, 1.4945, 2.365551], [1.880839, 1.4945, 7.875282], [12.562167, 1.4945, 13.374467], [1.319558, 0.0, 3.072834], [12.004293, 0.0, 8.568104], [7.407273, 1.4945, 3.102395], [6.0004, 1.4945, 8.584298], [4.982847, 0.0, 4.032051], [3.570559, 0.0, 9.531682], [11.041971, 1.4945, 4.057059], [9.634082, 1.4945, 9.533959], [8.931623, 0.0, 4.896608], [7.524604, -0.0, 10.387789], [2.822321, 1.4945, 4.848276], [13.518797, 1.4945, 10.343993], [7.56066, -0.0, 1.756722], [6.162354, 0.0, 7.223138], [4.800288, 0.0, 12.735256], [1.457321, 1.4945, 1.703639], [12.135799, 1.4945, 7.22484], [10.711421, 1.4945, 12.74986], [3.133758, -0.0, 3.728589], [13.830085, 0.0, 9.22119], [9.216883, 1.4945, 3.771151], [7.804048, 1.4945, 9.250797], [10.76498, -0.0, 1.170122], [9.329115, 0.0, 6.621846], [7.933554, 0.0, 12.114494], [4.667641, 1.4945, 1.095347], [3.275897, 1.4945, 6.621779], [13.97053, 1.4945, 12.122818], [12.052997, 0.0, 4.357627], [10.643019, -0.0, 9.862366], [6.010525, 1.4945, 4.345137], [4.603027, 1.4945, 9.843431], [9.681858, -0.0, 17.11788], [8.39431, 0.0, 22.703233], [3.818737, 1.4945, 16.942758], [14.57837, 1.4945, 22.53586], [13.340223, 0.0, 17.811401], [12.019663, -0.0, 23.387063], [7.567354, 1.4945, 17.972677], [6.256445, 1.4945, 23.556705], [5.436875, 0.0, 19.043812], [16.209491, -0.0, 24.604986], [11.205618, 1.4945, 18.875234], [9.904667, 1.4945, 24.460913], [10.559249, -0.0, 14.115557], [9.24177, 0.0, 19.657468], [7.946764, 0.0, 25.24077], [4.652841, 1.4945, 14.082316], [15.426971, 1.4945, 19.828201], [14.101219, 1.4945, 25.434492], [14.247712, -0.0, 15.011361], [12.907051, 0.0, 20.526995], [11.644023, 0.0, 26.137587], [8.362606, 1.4945, 15.095048], [7.093795, 1.4945, 20.712486], [5.759763, 1.4945, 26.264138], [6.256183, -0.0, 15.946781], [4.972417, 0.0, 21.55733], [15.717434, -0.0, 27.099033], [12.07906, 1.4945, 15.843181], [10.77625, 1.4945, 21.388353], [9.519925, 1.4945, 26.964179], [15.449168, 0.0, 18.296753], [14.111279, -0.0, 23.884473], [9.390485, 1.4945, 18.267239], [8.084114, 1.4945, 23.848141], [12.394136, -0.0, 14.730135], [11.051027, 0.0, 20.247969], [9.781929, 0.0, 25.828421], [6.493456, 1.4945, 14.804889], [5.241098, 1.4945, 20.432808], [16.009847, 1.4945, 25.980505], [6.646366, 0.0, 17.69314], [5.342165, 0.0, 23.289558], [12.437661, 1.4945, 17.560719], [11.112836, 1.4945, 23.123152], [9.268096, -0.0, 15.392905], [7.991797, 0.0, 20.97371], [6.66381, 0.0, 26.5178], [3.191228, 1.4945, 15.244423], [13.900108, 1.4945, 20.877351], [12.621546, 1.4945, 26.567568]]}}, "run_times": ["r²SCAN relaxation of a strained layer in the DFT code, 2 runs (20 atoms): 23 to 25 s each on 16 vCPUs (AMD EPYC).", "r²SCAN bands and permittivity of a strained layer in the DFT code, 2 runs (20 atoms): 102 to 146 s each on 16 vCPUs (Intel Xeon).", "r²SCAN, HSE06, dielectric-dependent hybrid and spin–orbit levels of a strained layer in the DFT code, 2 runs (20 atoms): 66 to 78 s each on 16 vCPUs (AMD EPYC).", "r²SCAN relaxation of the superlattice (100 atoms): 44 s on 16 vCPUs (AMD EPYC)."]}